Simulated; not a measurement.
{"formula": "Sr3P4O13", "space_group": "P-1", "property": "orbital make-up of the electronic states", "method": {"name": "r²SCAN, with Löwdin's projections of the states", "program": "our DFT code", "known_error": "In our tests on 61 crystals, our DFT code and VASP agreed within 0.05 eV on a centre and 1 point on a share nine times in ten, but another choice of orbitals often changes a share by 10 to 60% of itself, and typically moves a centre by 0.1 eV, or by 0.3 for an early metal's d and 0.7 for a metal's p."}, "notes": ["Our DFT code projects the states on free atoms' orbitals, made orthogonal by Löwdin's method, and our own script averages over energy, so counts and shares are approximate.", "A shell's centre is the mean energy of the middle 80% of its filled states, over all its element's atoms, and its marks are the means around their 10% and 90% points. Its count includes its share of the bonds, so a formally empty shell has one too.", "What a shell has below the lowest energy that is counted, as in the 2s bands of N, O and F, is left out, so its count can be short.", "Energies are from the valence-band top, and states are counted down to −12 eV. A shell may have gaps between its marks, so its centre is a mean and needn't be a level. Weight in a distant band can pull a mark far out, and the centre too.", "The shares of the highest filled and the lowest empty state are means over any states that are degenerate with them. Those within 0.3 eV can differ, since a flatter band nearby can outweigh that state.", "The empty d shell of Sr is projected on for the shares, and not for the counts.", "The d shell of Sr is wide enough to take in part of the neighbours' states, so its weight in the filled states can be too high.", "The remaining notes are on the crystal's structure and ground state.", "The gap in r²SCAN is typically 20 to 30% too narrow, by our tests."], "caution": "Some of these results are doubtful; see the notes after them.", "values": {"filled_shells": {"P 3p": {"electrons_per_atom": 1.1, "centre_eV": -5.29, "lower_mark_eV": -9.6, "upper_mark_eV": -2.3}, "O 2p": {"electrons_per_atom": 5.1, "centre_eV": -2.64, "lower_mark_eV": -6.3, "upper_mark_eV": -0.5}}, "shares_within_0.3_eV_of_the_valence_band_top_percent": {"O 2p": 96, "Sr 4d": 2, "the rest": 1}, "shares_within_0.3_eV_of_the_conduction_band_bottom_percent": {"Sr 4d": 4, "O 2p": 3, "P 3p": 1, "the rest": 91}, "shares_of_the_highest_filled_state_percent": {"O 2p": 98, "Sr 4d": 1, "the rest": 1}, "shares_of_the_lowest_empty_state_percent": {"Sr 4d": 3, "O 2p": 2, "P 3p": 1, "the rest": 94}}, "structure": {"cell": {"a": 7.285, "b": 7.732, "c": 10.184, "alpha": 102.32, "beta": 103.46, "gamma": 94.49}, "sites": [["Sr", "2i", 0.2074, 0.2173, 0.1374], ["Sr", "2i", 0.2528, 0.0223, 0.7591], ["Sr", "2i", 0.2852, 0.7703, 0.376], ["P", "2i", 0.1365, 0.4612, 0.86], ["P", "2i", 0.1698, 0.1914, 0.4884], ["P", "2i", 0.3249, 0.8111, 0.0241], ["P", "2i", 0.361, 0.538, 0.6545], ["O", "2i", 0.0273, 0.1799, 0.5737], ["O", "2i", 0.0442, 0.4864, 0.2141], ["O", "2i", 0.095, 0.129, 0.3325], ["O", "2i", 0.1248, 0.2821, 0.8936], ["O", "2i", 0.1635, 0.9003, 0.9521], ["O", "2i", 0.2349, 0.6027, 1.002], ["O", "2i", 0.2395, 0.4049, 0.5157], ["O", "2i", 0.2935, 0.4669, 0.7743], ["O", "2i", 0.3163, 0.7202, 0.6418], ["O", "2i", 0.3464, 0.1065, 0.5433], ["O", "2i", 0.3772, 0.8851, 0.181], ["O", "2i", 0.4332, 0.4865, 0.3181], ["O", "2i", 0.4948, 0.808, 0.9633]], "relaxed_in": "r²SCAN", "starting_structure": "a measured one from the Crystallography Open Database"}, "ground_state": {"method": "r²SCAN", "program": "our DFT code", "energy_above_hull_meV_per_atom": 0, "magnetic_order": "none"}, "notes_on_the_results": {"notes": ["The rest of the states lies in shells that aren't named, such as most elements' outer s, or in no orbital, as between the atoms. At the conduction-band bottom it is so large that the named shells are a poor description. Most metals' empty p shells aren't projected on, so their neighbours' counts and shares take in part of that weight."]}, "run_times": {"this_property": ["Our DFT code, r²SCAN single point with density of states, 2 runs (40 atoms, 48 k-points, 384-point k-mesh for the density of states): 2.1 to 2.4 min each on 16 vCPUs (AMD EPYC).", "Of these, the runs added for the analysis of the shells (methods run: r²SCAN) used 39 vCPU-minutes.", "Of these, the runs added for the analysis of the band edges (methods run: r²SCAN) used 34 vCPU-minutes.", "A calculation may also rest on runs that weren't added for it."]}}